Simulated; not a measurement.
{"formula": "HfPtSn", "space_group": "F-43m", "property": "relaxed structure and ground state", "method": {"name": "B3LYP", "program": "dft", "in_general": "The crystal is relaxed with density functional theory in a plane-wave PAW code, using B3LYP, a hybrid functional that was fitted to molecules, with a fifth of exact exchange, with spin. DFT starts from a learned potential's guess (PET-MAD or PET-OMat) where that lies near the starting structure, and from the starting structure too where the guess goes far. A few collinear magnetic orders are tried wherever a moment survives, and the relaxation keeps the starting symmetry unless such an order lowers it. All this is at 0 K, for perfectly ordered crystals, without zero-point energy, spin–orbit coupling, a Hubbard U or long-range dispersion forces. Here r²SCAN relaxes each crystal first and searches its magnetic orders. B3LYP then relaxes it again on a coarser k-mesh, and its energy is corrected to the usual mesh by the change that r²SCAN shows between the two. In HSE06, where we tested it, that leaves an error of about 2 meV per atom in an insulator, and up to 20 in a metal. Where both functionals give a crystal no moments and a gap of over 0.15 eV, and r²SCAN shows that the coarser mesh displaces its structure, that is corrected in the same way."}, "structure": {"cell": {"a": 6.414}, "sites": [["Hf", "4a", 0, 0, 0], ["Pt", "4c", 0.25, 0.25, 0.25], ["Sn", "4b", 0.5, 0.5, 0.5]], "relaxed_in": "B3LYP", "starting_structure": "a calculated one from the Open Quantum Materials Database", "before_relaxation": {"space_group": "F-43m", "cell": {"a": 6.37}, "sites": [["Hf", "4a", 0, 0, 0], ["Pt", "4c", 0.25, 0.25, 0.25], ["Sn", "4b", 0.5, 0.5, 0.5]]}}, "values": {"volume_Å3_per_atom": 21.99, "density_g_per_cm3": 12.39, "formation_energy_eV_per_atom": -1.119, "band_gap_eV": 1.67, "least_direct_gap_eV": 2.8, "magnetic_order": "none"}, "notes_on_the_results": {"notes": ["Relaxed HfPtSn: space group F-43m, 3 atoms in the primitive cell, 21.99 Å³ per atom, 12.39 g/cm³", "Neighbours: Hf has 4 Pt at 2.78 Å and 6 Sn at 3.21 Å. Pt has 4 Hf at 2.78 Å and 4 Sn at 2.78 Å. Sn has 4 Pt at 2.78 Å and 6 Hf at 3.21 Å.", "Formation energy: −1.119 eV per atom, from hcp Hf (space group P6_3/mmc), fcc Pt (space group Fm-3m, ferromagnetic in the lowest state that our search found in B3LYP, unlike the real metal) and grey Sn (space group Fd-3m).", "Magnetism: no moments.", "r²SCAN had relaxed the crystal to 21.28 Å³ per atom.", "Band gap (B3LYP): 1.67 eV, indirect, from Γ to X. The least direct gap is 2.80 eV, at X. On this structure r²SCAN's gap is 1.00 eV, and its least direct gap is 2.14 eV."]}, "run_times": {"this_calculation": ["The learned potential PET-MAD, first guess at the structure, which DFT may not use (3 atoms): 14 s on 4 vCPUs (AMD EPYC).", "r²SCAN single point, 4 runs (3 atoms): from 4 s (5×5×5 k-mesh) to 5 s (8×8×8 k-mesh) on 4 vCPUs (AMD EPYC), summing to 19 s.", "r²SCAN relaxation (3 atoms, 5×5×5 k-mesh, 3 steps): 5 s on 4 vCPUs (AMD EPYC).", "B3LYP relaxation (3 atoms, 5×5×5 k-mesh, 4 steps): 11 s on 16 vCPUs (AMD EPYC).", "r²SCAN single point with band energies, 2 runs (3 atoms, 5×5×5 k-mesh): 3 s (bands at 12 k-points) and 5 s (bands at 47 k-points) on 4 vCPUs (AMD EPYC).", "B3LYP single point (3 atoms, 6×6×6 k-mesh): 7 s on 16 vCPUs (AMD EPYC).", "Together these used 7.9 vCPU-minutes."]}}